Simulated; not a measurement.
{"formula": "TiPtZn", "space_group": "P-62m", "property": "relaxed structure and formation energy", "method": {"name": "r²SCAN", "program": "dft", "known_error": "On alloys and other crystals with few anions or none in our tests, it missed measured formation enthalpies by 0.05 eV per atom and volumes by 1.5% on average. Its competing phases and elements may have used any of our builds. Put on one zero, their energies agreed within 0.13 meV per atom in nine of ten, but about one magnetic run in fifty ended in another state."}, "notes": ["A learned potential took the relaxation's first steps, and DFT finished it. No distortion of lower symmetry was looked for, except any that an order of spins or orbitals brings, so the crystal may be unstable against one.", "The values with spin–orbit coupling rest on a further run, with no atom moved and the spins started along c. All the others leave it out.", "The hull is built from a list of measured and predicted phases of these elements, in the same method. Most of those were relaxed by a learned potential and then loosely by DFT, which in a few left the potential's cell as it was.", "In our tests the cohesive energies of 22 transition metals missed by 0.4 eV per atom on average, and a compound carries its elements' errors in proportion.", "The states at the Fermi level are averaged over about 0.1 eV.", "A label such as Pt1 counts that element's sites, in the structure's order.", "The formation energy is relative to ω-Ti (lower in r²SCAN than its usual form), fcc Pt and hcp Zn.", "r²SCAN can give a metal moments that are too large, or that the real one lacks, and can choose the wrong order."], "caution": "Some of these results are doubtful; see the notes after them.", "structure": {"cell": {"a": 7.408, "c": 2.837}, "sites": [["Ti", "3f", 0.3711, 0, 0], ["Pt", "1a", 0, 0, 0], ["Pt", "2d", "1/3", "2/3", 0.5], ["Zn", "3g", 0.7037, 0, 0.5]], "relaxed_in": "r²SCAN", "before_relaxation": {"source": "a calculated one from the Alexandria database", "space_group": "P-62m", "cell": {"a": 7.493, "c": 2.824}, "sites": [["Ti", "3f", 0.3699, 0, 0], ["Pt", "1a", 0, 0, 0], ["Pt", "2d", "1/3", "2/3", 0.5], ["Zn", "3g", 0.7022, 0, 0.5]]}}, "values": {"formation_energy_eV_per_atom": -0.752, "energy_above_hull_meV_per_atom": 34, "cohesive_energy_eV_per_atom": 4.7, "band_gap_eV": 0.0, "states_at_fermi_level_per_eV_per_atom": 0.53, "unenhanced_sommerfeld_coefficient_mJ_per_K2_per_mol_of_atoms": 1.26, "density_g_per_cm3": 11.39, "volume_Å3_per_atom": 14.98, "magnetic_order": "ferromagnetic", "kind_of_order_is_decided_in_this_method": false, "net_moment_μB_per_formula_unit": 0.52, "formation_energy_with_spin_orbit_eV_per_atom": -0.748, "band_gap_with_spin_orbit_eV": 0.0, "states_at_fermi_level_with_spin_orbit_per_eV_per_atom": 0.54, "dimensions_of_bonding": 3, "is_polar": false, "nearest_neighbours_Å": {"Pt–Zn": 2.61, "Ti–Pt": 2.74}, "neighbours": {"Ti": "5 Pt (4 at 2.74 and 1 at 2.75 Å), 2 Ti at 2.84 Å and 6 Zn (2 at 2.84 and 4 at 2.89 Å)", "Pt1": "6 Zn at 2.61 Å, 3 Ti at 2.75 Å and 2 Pt at 2.84 Å", "Pt2": "3 Zn at 2.62 Å, 6 Ti at 2.74 Å and 2 Pt at 2.84 Å", "Zn": "4 Pt (2 at 2.61 and 2 at 2.62 Å), 2 Zn at 2.84 Å and 6 Ti (2 at 2.84 and 4 at 2.89 Å) [anticuboctahedron]"}, "lowest_mixture_of_other_formulas": [{"formula": "TiPtZn2", "space_group": "F-43m", "share_of_atoms": 0.667, "formation_energy_eV_per_atom": -0.599, "structure_is_from": "OQMD"}, {"formula": "TiPt", "space_group": "P2_1/m", "share_of_atoms": 0.333, "formation_energy_eV_per_atom": -1.005, "structure_is_by_analogy": true}], "energy_above_that_mixture_meV_per_atom": -18}, "notes_on_the_results": {"notes": ["Another state ties with parallel spins, which are shown by convention.", "The crystal lies 34 meV per atom above another structure of this formula, one built by analogy with a form of TiNiZn, in space group Cmcm. That structure has a formation energy of −0.786 eV per atom and 15.3 Å³ per atom, and is listed with 6 atoms in its primitive cell. On its own mesh of k-points, that structure's gap is zero in r²SCAN.", "The magnetic order is undecided, since the lowest states are too close to rank with confidence."]}, "run_times": {"relaxation_and_ground_state": ["The learned potential PET-MAD, first guess at the structure, which DFT may not use (9 atoms): 13 s on 4 vCPUs (AMD EPYC).", "r²SCAN single point, 7 runs (9 atoms): from 10 s (300 k-points, light settings) to 95 s (816 k-points, spin-polarised) on 4 vCPUs (Intel Xeon), summing to 4.2 min.", "r²SCAN single point, 4 runs (spin-polarised): from 30 s (36 atoms, 75 k-points, light settings) to 48 s (18 atoms, 408 k-points) on 16 vCPUs (Intel Xeon), summing to 2.6 min.", "r²SCAN relaxation, 6 runs (spin-polarised): from 22 s (9 atoms, 325 k-points, 5 steps) to 62 s (18 atoms, 408 k-points, 4 steps) on 16 vCPUs (Intel Xeon), summing to 3.5 min.", "r²SCAN single point (18 atoms, 150 k-points, spin-polarised, light settings): 82 s on 4 vCPUs (Intel Xeon).", "r²SCAN single point, 2 runs (18 atoms, 216 k-points, spin-polarised, light settings): 67 s to 1.9 min each on 16 vCPUs (Intel Xeon).", "r²SCAN single point with band energies (9 atoms, 816 k-points, bands at 164 k-points, spin-polarised): 36 s on 16 vCPUs (Intel Xeon).", "r²SCAN single point with density of states (9 atoms, 160 k-points, 1,280-point k-mesh for the density of states, spin-polarised): 17 s on 16 vCPUs (Intel Xeon).", "r²SCAN+SOC single point with density of states (9 atoms, 160 k-points, 1,280-point k-mesh for the density of states): 37 s on 16 vCPUs (Intel Xeon).", "Together these used 3.2 vCPU-hours."]}}